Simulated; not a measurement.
{"formula": "K2YbMgAs2", "space_group": "P-4m2", "property": "effective masses", "method": {"name": "r²SCAN+rVV10 without spin–orbit coupling or phonons, as the bare bands' conductivity masses, averaged over each edge's carriers at 300 K", "program": "The DFT code and BoltzTraP2 26.3.1"}, "notes": ["A carrier's mass is the harmonic mean over directions.", "The distance to the next band is the least at one k-point, among the states within 0.1 eV of the edge.", "Spin–orbit coupling on its heavy atoms can change the masses markedly.", "Values are capped at 50 mₑ. A heavier mass is only rough, and the interpolation's noise can make it far too light.", "Coordinates of k are in the reciprocal axes of the conventional cell.", "The remaining notes are on the crystal's structure and ground state.", "r²SCAN binds trivalent Yb too weakly, by about 0.6 eV for each Yb atom beyond its usual error, and divalent YbCl₂ by 0.4, in our tests against measurement.", "r²SCAN puts ytterbium's filled 4f states too high, so the real gap may be much wider than r²SCAN's.", "The ground state's two gaps alone don't show whether spin–orbit coupling has inverted the bands.", "With spin–orbit coupling a gap in r²SCAN+rVV10 is usually too narrow, unless the bands are inverted, so it needn't be nearer the real one than the gap without."], "caution": "Some of these results are doubtful; see the notes after them.", "structure": {"cell": {"a": 4.742, "c": 7.752}, "sites": [["K", "2g", 0, 0.5, 0.3666], ["Yb", "1a", 0, 0, 0], ["Mg", "1b", 0.5, 0.5, 0], ["As", "2g", 0, 0.5, 0.8044]], "relaxed_in": "r²SCAN+rVV10", "starting_structure": "a calculated one from the Open Quantum Materials Database"}, "values": {"electron_mass_mₑ": 0.48, "electron_masses_by_direction_mₑ": {"in the ab plane": 0.43, "along c": 0.6}, "electron_density_of_states_mass_mₑ": 0.5, "effective_density_of_conduction_states_at_300_K_per_cm3": 8.9e+18, "conduction_bottom_at": "Γ", "distance_to_the_next_conduction_band_eV": 0.62, "hole_mass_mₑ": "over 50", "hole_masses_by_direction_mₑ": {"in the ab plane": "over 50", "along c": "over 50"}, "hole_density_of_states_mass_mₑ": "over 50", "valence_top_at": "near k = (0.21, 0.21, 0)", "distance_to_the_next_valence_band_eV": 0.0}, "ground_state": {"method": "r²SCAN+rVV10", "program": "dft", "energy_above_hull_meV_per_atom": 16, "magnetic_order": "none"}, "notes_on_the_results": {"notes": ["Holes, whose edge lies at a point near k = (0.21, 0.21, 0): 64 mₑ in the ab plane and 1400 along c, with a harmonic mean of 95. Their density-of-states mass, with all bands and valleys, is 59 mₑ. At the edge's own wavevector, the next band lies 0.06 eV lower. Among the states within 0.1 eV of the edge, that vertical distance falls to zero.", "The gap of these bands, 0.26 eV, is well under HSE06's, 1.31, so their edges may be other states than the real ones, or have other shapes.", "r²SCAN+rVV10 puts ytterbium's filled 4f states too high, so the holes here may be theirs where a real crystal's aren't."], "on_the_method": {"known_error": "We have no test on bands as narrow as its holes', whose masses depend strongly on the functional, and whose real carriers often hop as small polarons."}}, "run_times": {"this_property": ["r²SCAN+rVV10 single point with band energies, 4 runs (6 atoms, 128 k-points): from 12 s (bands at 1 k-point) to 22 s (bands at 46 k-points) on 4 vCPUs (Intel Xeon), summing to 69 s.", "r²SCAN+rVV10 single point with band energies, 3 runs (6 atoms, 128 k-points): from 7 s (bands at 140 k-points) to 22 s (bands at 320 k-points) on 16 vCPUs, summing to 42 s.", "BoltzTraP2, band interpolation and Boltzmann transport (6 atoms, 9 bands, 257 irreducible k-points): 15 s on 4 vCPUs (AMD EPYC).", "Together these used 17 vCPU-minutes."]}}